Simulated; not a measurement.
{"formula": "TiSn3O8", "space_group": "Immm", "property": "refractive index and optical absorption", "method": {"name": "r²SCAN by independent particles, moved to HSE06's gap, without excitons, local fields, phonons or spin–orbit coupling", "program": "dft", "known_error": "In our tests on 54 crystals with direct gaps over 1.2 eV, it missed the refractive index measured below the gap by 3% on average, while Abbe numbers were about a quarter too high, and absorption near the edge was often only half the measured."}, "notes": ["The onsets share the error of HSE06's gap. In our tests on 25 oxides of early transition metals to which it gave 2 to 4 eV, HSE06 missed the measured gap, mostly an edge of absorption, by 0.4 eV on average, and was usually too wide.", "The remaining notes are on the crystal's structure and ground state.", "The gap in r²SCAN is typically 20 to 30% too narrow, by our tests."], "structure": {"cell": {"a": 6.291, "b": 6.669, "c": 6.681}, "sites": [["Ti", "2a", 0, 0, 0], ["Sn", "2b", 0, 0.5, 0.5], ["Sn", "4f", 0.2492, 0.5, 0], ["O", "4g", 0, 0.2997, 0], ["O", "4h", 0, 0.1964, 0.5], ["O", "8m", 0.2392, 0, 0.1906]], "relaxed_in": "r²SCAN", "starting_structure": "an ordered model of a disordered alloy, made by putting other elements into a structure from the Materials Project or the Crystallography Open Database and relaxing it with the learned potential PET-OMat"}, "values": {"refractive_index_at_long_wavelengths": 2.05, "electronic_permittivity": 4.19, "refractive_index_at_589_nm": 2.1, "refractive_index_at_589_nm_by_polarisation": {"along a": 2.18, "along b": 2.07, "along c": 2.04}, "birefringence_at_long_wavelengths": 0.134, "birefringence_at_589_nm": 0.142, "abbe_number": 27, "onset_of_direct_absorption_at_1_per_μm_eV": 4.51, "onset_above_band_gap_eV": 0.74, "onset_of_direct_absorption_at_10_per_μm_eV": 4.92, "direct_absorption_at_589_nm_per_μm": 0, "efficiency_of_an_ideal_solar_cell_0.5_μm_thick_by_direct_absorption_percent": 0.0}, "ground_state": {"method": "r²SCAN", "program": "dft", "energy_above_hull_meV_per_atom": 28, "magnetic_order": "none"}, "notes_on_the_results": {"notes": ["Every transition is moved up by 1.21 eV, which makes the least direct gap 3.76 eV, as in HSE06. That is also its band gap.", "The transition across r²SCAN's least direct gap, at Γ, is forbidden or nearly so: its Kane energy 2|p|²/m is under 0.01 eV. The first transition at that point whose mean Kane energy is 1 eV or more lies 1.12 eV higher.", "Direct absorption that is under 1 per μm, but can still matter in a thick piece, begins at the least direct gap of 3.76 eV.", "Some polarisation reaches 1 per μm at 4.45 eV, and at 4.72 eV all of them do, a spread of 0.27 eV. By axis, it is first reached at 4.72 eV along a, 4.60 eV along b and 4.45 eV along c.", "Up to 11 eV, the mean ε₂, smoothed, has peaks of 5.8 at 5.4 eV and 4.5 at 7.8 eV."]}, "run_times": {"this_property": ["HSE06 single point with band energies (12 atoms, 4×4×4 k-mesh, bands at 1 k-point): 16 s on 16 vCPUs (AMD EPYC).", "r²SCAN single point with independent-particle optics, 2 runs (12 atoms, 108 k-points): 9 s (1 k-point for the optics, 24 empty bands) and 1.7 min (38 empty bands) on 4 vCPUs (AMD EPYC).", "Together these used 12 vCPU-minutes."]}}